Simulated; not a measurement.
{"formula": "CaRuGe3", "space_group": "I4mm", "property": "Mössbauer parameters", "of": {"nucleus": "99Ru"}, "method": {"name": "r²SCAN", "program": "dft", "known_error": "In our tests its isomer shifts missed 11 measured ones by 0.06 mm/s on average, of a range of 1.9."}, "notes": ["The parameters are for atoms at rest. Velocities are for the γ ray of 89.4 keV. The coupling is eQVzz, for the excited level's tabulated quadrupole moment Q of +231 mb (Stone, IAEA, INDC(NDS)-0833, 2021).", "The isomer shift is against Ru metal, from the density at the nucleus by a straight line that is fitted to the measured shifts of 11 sites. Four of those are complex ions, which we calculated in salts of our own choice. We haven't compared this nucleus's calculated couplings with measured ones."], "values": {"sites": {"Ru": {"isomer_shift_mm_per_s": -0.28, "quadrupole_coupling_mm_per_s": 0.19, "Vzz_1e21_V_per_m2": 2.49, "asymmetry": 0, "Vzz_axis": "along c (towards a neighbouring Ge)"}}}, "structure": {"cell": {"a": 4.388, "c": 10.086}, "sites": [["Ca", "2a", 0, 0, 0], ["Ru", "2a", 0, 0, 0.3477], ["Ge", "2a", 0, 0, 0.5807], ["Ge", "4b", 0, 0.5, 0.2434]], "relaxed_in": "r²SCAN", "starting_structure": "a calculated one from the Alexandria database"}, "ground_state": {"method": "r²SCAN", "program": "dft", "energy_above_hull_meV_per_atom": 87, "magnetic_order": "none"}, "notes_on_the_results": {"notes": ["By Löwdin's projections, Ru's d orbitals hold 7.57 electrons, and dxy + dx²−y² − (dxz + dyz)/2 − dz² is +0.06, with z along the axis of Vzz. These counts move charge from anions to cations, so they compare only between sites with like neighbours, and to about 0.03 electron. A positive imbalance makes Vzz more positive, but uneven p orbitals, which aren't counted, often outweigh it."]}, "run_times": {"this_property": ["r²SCAN single point with electric field gradients, 2 runs (5 atoms): 28 s (2,025 k-points) and 57 s (4,096 k-points) on 4 vCPUs (AMD EPYC).", "r²SCAN single point (5 atoms, 972 k-points): 23 s on 4 vCPUs (AMD EPYC).", "Together these used 7.2 vCPU-minutes."]}}